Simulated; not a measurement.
{"material": "amorphous SiO₂/largely crystalline HfO₂ with an oxide layer of 75% Mg and 25% Ga", "family": "dipole layers between amorphous silica and largely crystalline hafnia", "design": {"dopant": "Ga", "codopant": "Mg", "share": 75}, "added_cations_1e14_per_cm2": {"Ga": 1.81, "Mg": 5.44}, "method": "Learned potentials made this structure. NEP89 quenched the two films, and PET-MAD relaxed them, and then, with every mass set to 25 u, melted the middle of the stack at 5000 K, held it at 3200 K for 4.5 ps, cooled it to 1400 K in 9 ps and then to 100 K, and relaxed it. r²SCAN at 500 eV (PAW, Γ point, dipole correction) then relaxed it for up to 12 steps, towards 0.12 eV/Å. Atoms tagged 0 stayed where the potentials put them, and those tagged 2 moved as one body. The undoped stacks' and crystalline oxides' values were calculated beforehand in the DFT code, with the same PAW files. A threshold shift is the vacuum step of a blank, which is the same stack with a layer of HfO₂, less this stack's.", "check_against_measurements": "This method missed its check: for six elements, differences between mean shifts were 0.32 V off, where 0.25 was allowed and predicting no change gives 0.44. That supports a large change's direction, and not its size. The other quantities are unchecked. No measured shift was compared for Ga.", "limits": "There is no silicon channel, gate metal or fixed charge, and the layer was put at the interface by hand. The potentials have no explicit long-range electrostatics. PET-MAD's energies favour large dipoles more than r²SCAN's do, so it probably exaggerates differences between layers. The slab's free faces can set its gap. The melt's height is fixed by an assumed volume for each oxide, which the added thickness mostly repeats.", "note": "This is one small glass. Its step scatters from glass to glass by 0.6 to 1.2 V, depending on the layer, so only the mean of many is a prediction. A state's shares are as the DFT code divides it among the atoms, and another division would give other shares.", "zero_of_the_shifts": "The blank only adds HfO₂ to HfO₂, which should shift nothing, yet its vacuum step lies 0.26 ± 0.05 V from that of the stack with no layer, for an unknown cause. So the zero of these shifts is unsure by about that much, and those from the blank were mostly more negative than the measured ones. This layer's mean shift is negative from the blank and positive from the stack with no layer, so the calculation doesn't show which way it moves a threshold.", "threshold_shift_of_all_cells_V": {"mean": -0.257, "standard_error": 0.077, "cells": 128, "mean_from_the_stack_with_no_layer": 0.007}, "r2SCAN": {"vacuum_step_hafnia_less_silica_eV": -0.427, "slab_gap_eV": 4.132, "highest_filled_state_shares": {"O": 0.94, "Si": 0.0, "Hf": 0.04, "Ga": 0.0, "Mg": 0.01}, "lowest_empty_state_shares": {"O": 0.61, "Si": 0.14, "Hf": 0.06, "Ga": 0.12, "Mg": 0.08}, "threshold_shift_V": -1.427, "largest_force_left_eV_per_angstrom": 0.099, "dopants": {"Ga": {"effective_coordination_number": 3.94, "oxygen_bond_angstrom": 1.866, "share_of_its_oxygens_on_Si": 0.25, "share_of_its_oxygens_on_Hf": 0.75}, "Mg": {"effective_coordination_number": 3.99, "oxygen_bond_angstrom": 2.033, "share_of_its_oxygens_on_Si": 0.61, "share_of_its_oxygens_on_Hf": 0.52}}, "Si_O_Si_bridges": 42, "oxygens_on_one_Si": 12, "O_O_bonds": 0}, "structure_from_the_learned_potentials": {"cell_angstrom": [10.5, 10.5, 28.0], "elements": "O O O O O O O O O O Si O O Si O Si O Si Si Si O O Si O Si Si O O O O O O O O O Si Si Si Si O O O O Si Si Si Si O O O O O O Si O Si Si Si O Si Si O O O Si O O O O O O O Hf O O Hf O O O Hf Hf O Hf O Hf Hf Hf Hf O Hf O O Hf O O O Hf Hf Hf O O O O O O O O O O O O Hf Hf O Hf Hf O O O Hf O O Hf O O O O O Hf O O O O O O Hf O O Hf O O O O Hf Ga O Mg O O O Mg Mg O Mg O Mg O Mg Ga O O", "tags": "00000010100110011001011100111000000101111111001101010010101110101011111111121122221111221121212211222221111222121122121111112121212212212211222211111111111111111", "positions_angstrom": [[5.554, 1.892, 6.126], [6.562, 4.452, 5.617], [10.26, 9.547, 7.563], [0.335, 1.472, 8.682], [4.855, 10.169, 7.49], [3.696, 0.195, 5.149], [9.866, 2.945, 11.207], [0.95, 10.071, 5.236], [9.742, 7.758, 12.79], [6.982, 8.707, 7.591], [5.445, 3.518, 6.42], [2.618, 6.352, 12.597], [4.599, 2.277, 11.613], [2.313, 3.588, 6.053], [0.058, 5.784, 7.828], [3.52, 6.948, 9.468], [1.259, 4.428, 18.896], [0.138, 5.9, 6.214], [1.889, 1.726, 8.285], [3.176, 7.85, 12.329], [4.656, 7.613, 8.395], [1.876, 7.181, 9.164], [10.125, 5.853, 15.903], [7.877, 3.611, 9.56], [2.177, 0.62, 5.609], [10.296, 10.442, 8.891], [8.208, 4.944, 11.844], [1.785, 8.695, 12.199], [7.312, 2.772, 12.184], [8.821, 9.131, 5.532], [3.919, 3.954, 5.962], [5.776, 3.847, 8.01], [0.394, 7.495, 5.864], [2.238, 0.575, 7.218], [6.264, 9.827, 5.35], [6.103, 1.658, 12.016], [7.304, 8.705, 5.977], [3.057, 1.97, 11.117], [0.475, 6.33, 9.33], [0.235, 4.575, 12.973], [8.678, 0.164, 9.126], [6.449, 5.691, 9.994], [3.896, 7.902, 10.793], [0.621, 3.984, 11.548], [7.601, 5.665, 6.06], [6.919, 4.729, 8.814], [7.554, 10.241, 10.165], [4.365, 8.472, 13.171], [7.612, 5.646, 7.682], [3.707, 5.436, 9.834], [9.173, 5.46, 5.613], [10.485, 0.088, 12.589], [2.057, 3.175, 7.601], [10.387, 9.056, 6.02], [0.661, 9.873, 10.132], [5.102, 0.3, 6.006], [6.755, 5.72, 11.591], [5.566, 8.991, 8.356], [0.668, 5.06, 10.328], [1.195, 10.111, 11.681], [8.337, 3.468, 11.094], [7.103, 7.134, 5.523], [5.501, 5.323, 12.423], [1.957, 2.213, 5.187], [8.878, 7.8, 11.419], [1.336, 4.87, 5.703], [6.187, 9.297, 9.853], [8.348, 9.347, 11.248], [2.18, 3.319, 11.559], [9.715, 7.19, 10.134], [2.933, 1.728, 9.528], [6.708, 1.0, 10.654], [1.378, 2.953, 17.447], [1.34, 9.644, 18.616], [8.322, 6.966, 19.238], [1.292, 7.258, 21.318], [4.771, 7.063, 19.133], [8.416, 4.514, 18.726], [8.292, 5.893, 22.794], [10.042, 4.593, 22.423], [4.794, 2.009, 21.321], [4.794, 5.89, 22.79], [10.103, 5.693, 18.815], [8.261, 1.794, 19.145], [8.24, 3.051, 17.342], [6.53, 0.382, 18.701], [6.54, 9.842, 22.42], [6.545, 4.597, 22.421], [10.315, 4.434, 16.77], [4.818, 3.126, 17.567], [6.541, 8.37, 21.028], [3.127, 1.762, 17.501], [1.291, 2.007, 21.322], [1.268, 6.947, 19.174], [1.291, 8.698, 22.843], [8.29, 0.64, 22.798], [6.748, 0.845, 15.261], [9.948, 0.309, 18.726], [10.04, 9.844, 22.421], [3.043, 3.119, 21.037], [10.042, 3.12, 21.035], [8.289, 8.699, 22.84], [4.796, 3.45, 22.848], [0.758, 9.306, 14.995], [9.939, 9.556, 17.112], [6.497, 4.272, 17.135], [4.777, 4.584, 18.952], [4.789, 0.64, 22.793], [10.042, 8.369, 21.031], [3.042, 8.371, 21.031], [4.786, 1.663, 15.439], [8.292, 7.258, 21.316], [2.989, 5.722, 18.642], [8.164, 9.765, 18.9], [4.791, 7.258, 21.316], [3.043, 4.593, 22.423], [1.253, 1.694, 19.16], [1.293, 5.889, 22.791], [4.744, 9.718, 18.869], [6.584, 5.731, 18.655], [8.565, 10.349, 14.736], [3.092, 9.739, 16.636], [1.23, 8.448, 16.746], [6.243, 9.851, 16.688], [8.293, 3.45, 22.848], [0.952, 6.589, 15.329], [10.039, 5.841, 20.836], [6.524, 7.224, 17.267], [8.292, 2.007, 21.323], [4.947, 1.832, 19.193], [1.292, 3.447, 22.851], [3.035, 0.592, 20.837], [8.06, 2.56, 15.236], [3.042, 5.842, 20.837], [10.038, 0.591, 20.838], [2.951, 0.252, 18.796], [4.792, 8.698, 22.844], [6.539, 0.592, 20.837], [4.816, 8.319, 17.423], [6.652, 1.764, 17.203], [1.289, 0.639, 22.795], [6.544, 5.842, 20.833], [6.545, 3.12, 21.034], [3.041, 9.845, 22.421], [3.144, 0.925, 15.73], [9.861, 6.945, 17.135], [3.726, 4.966, 11.699], [7.302, 7.272, 11.765], [9.974, 1.81, 17.263], [6.12, 0.656, 13.243], [5.664, 8.557, 11.776], [10.293, 0.59, 15.693], [8.952, 5.632, 14.877], [0.79, 6.435, 13.39], [2.449, 0.654, 11.793], [8.314, 8.254, 17.629], [3.05, 7.238, 17.2], [8.757, 3.982, 13.973], [9.816, 9.381, 13.804], [3.064, 4.213, 17.113], [1.48, 1.699, 15.59]]}, "structure_after_r2SCAN": {"cell_angstrom": [10.5, 10.5, 28.0], "elements": "O O O O O O O O O O Si O O Si O Si O Si Si Si O O Si O Si Si O O O O O O O O O Si Si Si Si O O O O Si Si Si Si O O O O O O Si O Si Si Si O Si Si O O O Si O O O O O O O Hf O O Hf O O O Hf Hf O Hf O Hf Hf Hf Hf O Hf O O Hf O O O Hf Hf Hf O O O O O O O O O O O O Hf Hf O Hf Hf O O O Hf O O Hf O O O O O Hf O O O O O O Hf O O Hf O O O O Hf Ga O Mg O O O Mg Mg O Mg O Mg O Mg Ga O O", "tags": "00000010100110011001011100111000000101111111001101010010101110101011111111121122221111221121212211222221111222121122121111112121212212212211222211111111111111111", "positions_angstrom": [[5.554, 1.892, 6.126], [6.562, 4.452, 5.617], [10.26, 9.547, 7.563], [0.335, 1.472, 8.682], [4.855, 10.169, 7.49], [3.696, 0.195, 5.149], [9.88, 2.999, 11.222], [0.95, 10.071, 5.236], [9.76, 7.901, 12.687], [6.982, 8.707, 7.591], [5.445, 3.518, 6.42], [2.659, 6.439, 12.57], [4.592, 2.296, 11.517], [2.313, 3.588, 6.053], [0.058, 5.784, 7.828], [3.51, 7.014, 9.492], [1.074, 4.866, 18.551], [0.138, 5.9, 6.214], [1.889, 1.726, 8.285], [3.216, 7.939, 12.303], [4.656, 7.613, 8.395], [1.863, 7.221, 9.138], [9.912, 6.15, 15.643], [7.94, 3.645, 9.507], [2.177, 0.62, 5.609], [10.296, 10.442, 8.891], [8.182, 4.92, 11.839], [1.799, 8.78, 12.255], [7.277, 2.695, 12.038], [8.821, 9.131, 5.532], [3.919, 3.954, 5.962], [5.776, 3.847, 8.01], [0.394, 7.495, 5.864], [2.238, 0.575, 7.218], [6.264, 9.827, 5.35], [6.085, 1.615, 11.733], [7.304, 8.705, 5.977], [3.033, 2.018, 11.095], [0.467, 6.38, 9.312], [0.265, 4.689, 12.951], [8.686, 0.162, 9.054], [6.466, 5.685, 10.001], [3.84, 8.031, 10.763], [0.626, 4.052, 11.537], [7.601, 5.665, 6.06], [6.919, 4.729, 8.814], [7.514, 10.282, 10.047], [4.373, 8.519, 13.214], [7.612, 5.646, 7.682], [3.707, 5.505, 9.869], [9.173, 5.46, 5.613], [10.439, 0.202, 12.493], [2.057, 3.175, 7.601], [10.387, 9.056, 6.02], [0.673, 9.868, 10.121], [5.102, 0.3, 6.006], [6.759, 5.775, 11.6], [5.566, 8.991, 8.356], [0.652, 5.124, 10.32], [1.185, 10.162, 11.674], [8.338, 3.469, 11.054], [7.103, 7.134, 5.523], [5.524, 5.354, 12.444], [1.957, 2.213, 5.187], [8.858, 7.888, 11.351], [1.336, 4.87, 5.703], [6.172, 9.311, 9.841], [8.287, 9.434, 11.198], [2.174, 3.374, 11.526], [9.693, 7.251, 10.075], [2.925, 1.727, 9.517], [6.668, 1.124, 10.294], [1.239, 3.322, 17.116], [1.236, 10.119, 18.403], [8.144, 7.384, 18.974], [1.131, 7.717, 21.04], [4.616, 7.494, 18.876], [8.257, 4.895, 18.442], [8.13, 6.351, 22.515], [9.881, 5.052, 22.144], [4.633, 2.468, 21.042], [4.633, 6.348, 22.512], [9.902, 6.075, 18.546], [8.048, 2.218, 18.843], [8.073, 3.384, 17.065], [6.382, 0.79, 18.449], [6.379, 10.3, 22.142], [6.384, 5.055, 22.142], [10.084, 4.669, 16.432], [4.669, 3.589, 17.389], [6.379, 8.828, 20.75], [3.108, 2.144, 17.064], [1.13, 2.466, 21.044], [1.075, 7.419, 18.78], [1.13, 9.157, 22.565], [8.129, 1.099, 22.519], [6.61, 1.038, 15.016], [9.81, 0.656, 18.476], [9.879, 10.302, 22.142], [2.882, 3.577, 20.758], [9.881, 3.578, 20.756], [8.128, 9.157, 22.562], [4.634, 3.908, 22.569], [0.652, 9.585, 14.901], [9.801, 9.818, 16.974], [6.345, 4.646, 16.898], [4.619, 5.016, 18.742], [4.627, 1.098, 22.514], [9.881, 8.828, 20.752], [2.881, 8.829, 20.752], [4.661, 1.524, 14.757], [8.13, 7.716, 21.037], [2.81, 6.119, 18.375], [7.997, 10.177, 18.663], [4.63, 7.716, 21.038], [2.882, 5.052, 22.144], [1.206, 2.172, 18.839], [1.132, 6.347, 22.513], [4.621, 10.142, 18.597], [6.456, 6.135, 18.399], [8.432, 10.502, 14.553], [2.955, 10.071, 16.447], [1.141, 8.776, 16.672], [6.19, 10.154, 16.465], [8.132, 3.909, 22.569], [0.809, 6.829, 15.195], [9.878, 6.299, 20.557], [6.355, 7.573, 16.992], [8.131, 2.465, 21.044], [4.735, 2.244, 18.944], [1.13, 3.906, 22.572], [2.873, 1.05, 20.558], [7.973, 2.778, 15.003], [2.881, 6.301, 20.558], [9.876, 1.05, 20.559], [2.871, 0.733, 18.503], [4.63, 9.156, 22.566], [6.378, 1.05, 20.558], [4.673, 8.685, 17.179], [6.381, 2.127, 16.872], [1.128, 1.097, 22.516], [6.382, 6.3, 20.555], [6.384, 3.579, 20.755], [2.879, 10.303, 22.143], [3.0, 1.171, 15.392], [9.535, 7.201, 16.851], [3.757, 5.044, 11.727], [7.329, 7.317, 11.757], [9.832, 2.106, 17.016], [6.164, 0.401, 12.776], [5.857, 8.957, 12.119], [10.152, 0.89, 15.438], [8.784, 5.942, 14.566], [0.827, 6.6, 13.271], [2.423, 0.723, 11.802], [8.121, 8.655, 17.342], [2.95, 7.569, 16.924], [8.791, 4.204, 13.828], [9.734, 9.511, 13.706], [2.925, 4.606, 16.873], [1.341, 1.998, 15.315]]}, "run_times": ["melt and quench of 2 cells with the learned potential PET-MAD, 64 runs (161 atoms): 2,047 to 5,762 s each on 4 vCPUs (AMD EPYC, Intel Xeon).", "r²SCAN relaxation, 128 runs (161 atoms): 95 to 1,109 s each on 16 vCPUs (AMD EPYC, Intel Xeon).", "HSE06 single point, 4 runs (161 atoms): 437 to 727 s each on 16 vCPUs (AMD EPYC, Intel Xeon)."]}